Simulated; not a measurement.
{"formula": "BaSn3", "space_group": "R-3m", "property": "orbital make-up of the electronic states", "method": {"name": "r²SCAN, with Löwdin's projections of the states", "program": "our DFT code", "known_error": "In our tests on 61 crystals, our DFT code and VASP agreed within 0.05 eV on a centre and 1 point on a share nine times in ten, but another choice of orbitals often changes a share by 10 to 60% of itself, and typically moves a centre by 0.1 eV, or by 0.3 for an early metal's d and 0.7 for a metal's p."}, "notes": ["Our DFT code projects the states on free atoms' orbitals, made orthogonal by Löwdin's method, and our own script averages over energy, so counts and shares are approximate.", "A shell's centre is the mean energy of the middle 80% of its filled states, over all its element's atoms, and its marks are the means around their 10% and 90% points. Its count includes its share of the bonds, so a formally empty shell has one too.", "Energies are from the Fermi level, and states are counted down to −17 eV. A shell may have gaps between its marks, so its centre is a mean and needn't be a level. Weight in a distant band can pull a mark far out, and the centre too.", "Densities of states are of both spins, and are converged to about 5%, except beside narrow peaks and in dips. Those at the Fermi level are averaged over about 0.1 eV, so beside a steep edge they take in its tail.", "The rest of the states lies in shells that aren't named, such as most elements' outer s, or in no orbital, as between the atoms. Most metals' empty p shells aren't projected on, so their neighbours' counts and shares take in part of that weight.", "The empty d shell of Ba is projected on for the shares, and not for the counts.", "The d shell of Ba is wide enough to take in part of the neighbours' states, so its weight at the Fermi level can be too high.", "These states are calculated without spin–orbit coupling, which would split Ba 5p and Sn 5p.", "The remaining notes are on the crystal's structure and ground state.", "r²SCAN puts grey tin, the reference for Sn, about 0.1 eV per atom too far below white tin, the metal (against the real difference in Mehl et al., arXiv:2010.07168). So a metal's formation energy can be about 0.1 eV too high for each Sn atom, as our fit to measured intermetallics also finds, with a wide scatter. That changes its energy above the hull only where elemental Sn is a competing phase."], "structure": {"cell": {"a": 7.323, "c": 33.354}, "sites": [["Ba", "6c", 0, 0, 0.1319], ["Ba", "6c", 0, 0, 0.2882], ["Sn", "18h", 0.135, 0.865, 0.4582], ["Sn", "18h", 0.145, 0.855, 0.0392]], "relaxed_in": "r²SCAN", "starting_structure": "a guess, made by putting other elements into another crystal's structure, and relaxing or resizing it with learned potentials"}, "values": {"filled_shells": {"Ba 5p": {"electrons_per_atom": 6.0, "centre_eV": -13.94, "lower_mark_eV": -14.1, "upper_mark_eV": -13.5}, "Sn 5s": {"electrons_per_atom": 1.7, "centre_eV": -6.85, "lower_mark_eV": -9.8, "upper_mark_eV": -3.0}, "Sn 5p": {"electrons_per_atom": 2.7, "centre_eV": -2.58, "lower_mark_eV": -7.7, "upper_mark_eV": -0.6}}, "states_at_the_fermi_level_per_eV_per_atom": 0.5, "mean_states_per_eV_per_atom_in_ranges_from_the_fermi_level": {"−1.5 to 0 eV": 0.44, "−0.3 to 0 eV": 0.46, "0 to 0.3 eV": 0.5, "0 to 1.5 eV": 0.51}, "shares_at_the_fermi_level_percent": {"Sn 5p": 65, "Ba 5d": 22, "Sn 5s": 9, "the rest": 4}, "states_at_the_fermi_level_per_eV_per_atom_of_its_element": {"Ba 5d": 0.45, "Sn 5s": 0.059, "Sn 5p": 0.43}}, "ground_state": {"method": "r²SCAN", "program": "our DFT code", "energy_above_hull_meV_per_atom": 68, "magnetic_order": "none"}, "notes_on_the_results": {"notes": ["Within 1.5 eV of the Fermi level the density of states, per eV and atom and averaged over about 0.1 eV, is highest (0.65) at −1.40 eV. Within 1.5 eV of the Fermi level it is lowest (0.32) at −1.05 eV.", "The remaining notes are on the crystal's structure and ground state.", "Another structure of this formula, a measured one (COD 1508415) in space group P6_3/mmc, lies 41 meV per atom below the crystal."]}, "run_times": {"this_property": ["Our DFT code, r²SCAN single point with density of states, 2 runs (16 atoms, 6×6×6 k-mesh, 11×11×11 k-mesh for the density of states): 36 s to 1.9 min each on 16 vCPUs.", "Of these, the runs added for the analysis of the shells (methods run: r²SCAN) used 9.6 vCPU-minutes.", "Of these, the runs added for the analysis of the Fermi level (methods run: r²SCAN) used 31 vCPU-minutes.", "A calculation may also rest on runs that weren't added for it."]}}